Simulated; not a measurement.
{"molecule": "Hf(OMe)4(OH2)", "what": "The cross section and rate for the ionisation of aquatetramethoxohafnium by electrons, with its polarisability, in the gas", "formula": "C4H14HfO5", "ligands": {"OMe": "methoxo", "OH2": "aqua"}, "about": "Each species is calculated as one molecule in vacuum, in its lowest form found. Molecules are chosen to fill series, and some have never been made.", "series": ["The ions of M(OMe)4(OH2), in the gas", "The ions of Hf(OH2)X4, in the gas", "The ions of Hf(OMe)4L (L neutral), in the gas"], "method": {"structure": "The lowest form found of the neutral, a singlet, from starts that the learned potential OrbMol-v2 proposed. It was relaxed in ωB97X-D3(BJ), in PySCF.", "cross_section": "The binary-encounter-Bethe (BEB) model of Kim and Rudd (Phys. Rev. A 50, 3954), a formula with no fitted constant, on the binding and kinetic energies of Hartree–Fock orbitals from PySCF 2.15.1. Those are in def2-TZVP. The level with the largest share (94%) of the orbital that ωB97X-D3(BJ)'s ion lacks is moved to ωB97M-V's vertical ionisation energy, as is any that lies above that, and the others keep Hartree–Fock's energies, which are often too deep. The rates depend strongly on those levels, so they're rougher than the peak. It's the total over all the ions that a collision gives, but leaves out excitation followed by autoionisation. Orbitals of like energies are listed together. Atoms beyond Ne have that basis uncontracted, and SBKJC core potentials, after Huo and Kim (Chem. Phys. Lett. 319, 576). Ionisation from those cores is left out.", "on_G₀W₀'s_levels": "The same sum, on ωB97X-D3(BJ)'s orbitals in that basis, with their binding energies from PySCF's G₀W₀ (density-fitted, by analytic continuation), and with no level moved. Each estimates a band of the photoelectron spectrum, without spin–orbit coupling, though beyond about 20 eV a real band often breaks up into satellites. Levels that DFT puts deeper than 40 eV only keep DFT's energies, and are marked so. A level's make-up is Löwdin's, in the free atoms' orbitals.", "dipole_and_polarisability": "ωB97M-V without its VV10 term, in PySCF, with all electrons in x2c-TZVPPall and diffuse functions. The polarisability is the electronic part alone, from the dipole in small static fields."}, "checks_against_measurements": ["On 1 measured peak cross section of a transition metal's compound, BEB on Hartree–Fock's levels is off by 0.30 Å² (2.0%), but that is too few to judge. BEB on G₀W₀'s levels is off by 9.7%.", "The rates, and the cross sections away from the peak, aren't checked.", "On 23 measured first photoelectron bands of transition metals' compounds (mostly closed shells), G₀W₀ is off by a mean of 0.25 eV (2.6%) and at most 0.7 eV, which passes the limit of 5% that was set beforehand. Their deeper levels aren't checked.", "On 16 measured polarisabilities (of hydrides, halides, three metallocenes and OsO4), ωB97M-V is off by a mean of 0.31 Å³ (3.6%), which passes the limit of 6% that was set beforehand, as do its trends. It had no case like this one, so this counts as unchecked."], "vertical_ionisation_energy_eV": {"ωB97M-V": 9.59, "PBE0-D3(BJ)": 8.93, "r²SCAN-D4": 8.46, "B2GP-PLYP-D3(BJ)": 9.31}, "Hartree–Fock_orbitals_[binding_eV,kinetic_eV,electrons]": [[11.3, 53.9, 4, "moved to the ionisation energy"], [11.4, 53.5, 2], [11.7, 50.6, 4], [12.2, 47.6, 6], [15.0, 59.0, 2], [16.0, 44.8, 6], [16.3, 35.8, 6], [16.5, 40.9, 6], [16.8, 35.2, 2], [16.9, 41.0, 2], [17.0, 49.7, 2], [17.4, 51.8, 2], [20.6, 48.6, 2], [24.3, 43.1, 8], [35.1, 70.7, 8], [37.9, 71.2, 2], [45.0, 43.3, 6], [81.3, 33.1, 2], [306.5, 436.1, 8], [558.8, 794.4, 10]], "BEB_cross_section_Å²": {"10 eV": 0.0829, "12 eV": 0.582, "15 eV": 2.37, "20 eV": 6.66, "30 eV": 14.0, "50 eV": 20.9, "70 eV": 23.1, "100 eV": 23.2, "200 eV": 19.4, "500 eV": 11.8, "1000 eV": 7.28}, "its_peak": {"eV": 86, "Å²": 23.4}, "BEB_rate_coefficient_for_Maxwellian_electrons_m³_per_s": {"kT = 2 eV": {"value": 4e-16, "with_the_methods'_highest_and_lowest_ionisation_energies": [4e-16, 6.4e-16]}, "kT = 3 eV": {"value": 3.4e-15, "with_the_methods'_highest_and_lowest_ionisation_energies": [3.4e-15, 4.5e-15]}, "kT = 5 eV": {"value": 2.4e-14, "with_the_methods'_highest_and_lowest_ionisation_energies": [2.4e-14, 2.8e-14]}, "kT = 10 eV": {"value": 1.4e-13, "with_the_methods'_highest_and_lowest_ionisation_energies": [1.4e-13, 1.5e-13]}}, "on_G₀W₀'s_levels": {"G₀W₀_levels_[binding_eV,kinetic_eV,electrons,make-up]": [[9.9, 57.5, 6, "76% O 2p"], [10.4, 53.5, 4, "69% O 2p"], [10.8, 49.9, 6, "58% O 2p"], [13.3, 60.9, 2, "85% O 2p"], [14.7, 45.8, 6, "45% O 2p, 32% C 2p"], [15.0, 33.6, 4, "49% C 2p, 24% H 1s"], [15.1, 38.7, 6, "40% C 2p, 34% O 2p"], [15.2, 41.8, 4, "40% O 2p, 34% C 2p"], [15.4, 33.0, 2, "45% C 2p, 26% O 2p"], [15.4, 48.4, 2, "53% O 2p, 23% C 2p"], [15.8, 48.9, 2, "58% O 2p"], [19.4, 49.4, 2, "68% O 2p, 27% H 1s"], [21.6, 45.1, 8, "36% C 2s, 32% H 1s"], [29.7, 70.8, 8, "63% O 2s"], [33.0, 71.6, 2, "69% O 2s, 24% H 1s"], [40.7, 43.0, 6, "94% Hf 5p", "DFT's"], [72.7, 33.6, 2, "97% Hf 5s", "DFT's"], [280.5, 435.6, 8, "99% C 1s", "DFT's"], [522.4, 793.8, 10, "100% O 1s", "DFT's"]], "BEB_cross_section_Å²": {"10 eV": 0.0187, "12 eV": 1.14, "15 eV": 3.33, "20 eV": 8.97, "30 eV": 17.3, "50 eV": 24.7, "70 eV": 26.7, "100 eV": 26.7, "200 eV": 21.9, "500 eV": 13.2, "1000 eV": 8.12}, "its_peak": {"eV": 82, "Å²": 27.0}, "BEB_rate_coefficient_for_Maxwellian_electrons_m³_per_s": {"kT = 2 eV": 5.9e-16, "kT = 3 eV": 4.9e-15, "kT = 5 eV": 3.3e-14, "kT = 10 eV": 1.7e-13}, "agreement": "Its first level, at 9.85 eV, is 3% above ωB97M-V's vertical ionisation energy. Its peak is 15% above that on Hartree–Fock's levels, and its rate at kT = 3 eV is 42% above theirs."}, "in_ωB97M-V": {"dipole_moment_D": 0.89, "mean_polarisability_Å³": 17.6}, "atoms_in_ωB97X-D3(BJ)_Å": "Hf 0.000 0.000 0.000; C -1.911 0.636 2.624; O -1.244 0.360 1.433; H -1.197 0.762 3.458; H -2.504 1.564 2.536; H -2.603 -0.185 2.885; C 3.136 0.011 0.941; O 1.746 0.067 0.848; H 3.543 0.971 1.305; H 3.450 -0.780 1.647; H 3.593 -0.206 -0.042; C -1.242 2.629 -1.224; O -0.441 1.477 -1.268; H -1.951 2.643 -2.072; H -0.620 3.540 -1.289; H -1.831 2.683 -0.290; C -1.558 -2.738 -0.155; O -0.629 -1.791 -0.613; H -2.273 -3.001 -0.956; H -2.139 -2.359 0.706; H -1.048 -3.667 0.160; O 1.179 -0.475 -2.043; H 0.770 0.242 -2.556; H 0.683 -1.283 -2.256", "run_times": ["ωB97X-D3(BJ) relaxations of a neutral species, with its vibrations, and its single points in four functionals and with spin–orbit coupling, and its ions at that structure, its Hartree–Fock orbitals and its dipole in small fields, in PySCF (24 atoms): 1,444 s on 16 vCPUs (AMD EPYC).", "ωB97X-D3(BJ) single points of a neutral and its cation, with the neutral's Hartree–Fock orbitals and G0W0 levels, in PySCF (24 atoms): 211 s on 16 vCPUs (AMD EPYC)."]}